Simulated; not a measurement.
{"formula": "PdGeTeS2", "space_group": "C2/m", "property": "refractive index and optical absorption", "method": {"name": "r²SCAN+rVV10 by independent particles, moved to HSE06's gap, without excitons, local fields, phonons or spin–orbit coupling", "program": "dft", "known_error": "In our tests on 54 crystals with direct gaps over 1.2 eV, it missed the refractive index measured below the gap by 3% on average, while Abbe numbers were about a quarter too high, and absorption near the edge was often only half the measured."}, "notes": ["Local fields would lower the index and the absorption most for light polarised perpendicular to its chains. If p, d or f levels of Te form a band edge, spin–orbit coupling mixes them, which can brighten a weak or forbidden transition, though not one that parity forbids, and can shrink the spread between polarisations.", "The onsets share the error of HSE06's gap. In our tests on nine compounds of Pd, Pt or Ir without moments, none an oxide, fluoride or chloride, HSE06 missed the measured gap by 0.3 eV on average, either way.", "Coordinates of k are in the reciprocal axes of the conventional cell.", "The remaining notes are on the crystal's structure and ground state.", "Without spin–orbit coupling, a narrow gap in r²SCAN+rVV10 of a compound of Sb, Te, Hg or Tl can be too wide as well as too narrow."], "caution": "Some of these results are doubtful; see the notes after them.", "structure": {"cell": {"a": 14.721, "b": 3.57, "c": 9.661, "beta": 107.32}, "sites": [["Pd", "4i", 0.1213, 0, 0.4937], ["Ge", "4i", 0.412, 0, 0.1873], ["Te", "4i", 0.4032, 0, 0.7055], ["S", "4i", 0.131, 0, 0.9622], ["S", "4i", 0.3252, 0, 0.3391]], "relaxed_in": "r²SCAN+rVV10", "starting_structure": "a calculated one from the Open Quantum Materials Database"}, "values": {"refractive_index_at_long_wavelengths": 2.99, "electronic_permittivity": 8.91, "refractive_index_at_589_nm": 3.75, "refractive_index_at_589_nm_by_polarisation": {"at 5° from a": 3.13, "along b": 4.0, "nearly perpendicular to the ab plane": 4.05}, "birefringence_at_long_wavelengths": 0.469, "birefringence_at_589_nm": 0.921, "abbe_number": null, "onset_of_direct_absorption_at_1_per_μm_eV": 1.99, "onset_above_band_gap_eV": 0.29, "onset_of_direct_absorption_at_10_per_μm_eV": 2.31, "direct_absorption_at_589_nm_per_μm": 2.6, "efficiency_of_an_ideal_solar_cell_0.5_μm_thick_by_direct_absorption_percent": 20.7}, "ground_state": {"method": "r²SCAN+rVV10", "program": "dft", "energy_above_hull_meV_per_atom": 79, "magnetic_order": "none"}, "notes_on_the_results": {"notes": ["Every transition is moved up by 0.58 eV, which makes the least direct gap 1.70 eV, as in HSE06. That is also its band gap.", "The transition across r²SCAN+rVV10's least direct gap, at the zone-boundary point k = (0, 0, 0.5), is forbidden or nearly so: its Kane energy 2|p|²/m is under 0.01 eV. The first transition at that point whose mean Kane energy is 1 eV or more lies 0.86 eV higher.", "Some polarisation reaches 1 per μm at 1.88 eV, and at 2.10 eV all of them do, a spread of 0.22 eV. The first polarisation lies at 22° from a and the last at 52° from a, 74° apart.", "Up to 9 eV, the mean ε₂, smoothed by 0.1 eV, has peaks of 12 at 3.4 eV, 8.7 at 5.2 eV and 7.7 at 6.8 eV.", "Light of 589 nm lies above the direct gap, so the index there is the real part of a complex one, which we haven't tested and which can change fast with the wavelength. The mean index rises by 0.3974 from 656 to 486 nm, for an Abbe number of 6.9, which doesn't count, since the crystal absorbs at or near those wavelengths.", "Sunlight (AM1.5G) offers 22.5 mA/cm² above the band gap of 1.70 eV, of which a film 500 nm thick on a mirror, with no reflection at its front, absorbs 16.2. With only the radiative loss of a perfect absorber with that gap, a film's efficiency would be 20.7%.", "Spin–orbit coupling, which is left out, narrows the least direct gap by 0.06 eV, and may move the onsets by as much."]}, "run_times": {"this_property": ["HSE06 single point with band energies (10 atoms, 60 k-points, bands at 5 k-points): 27 s on 16 vCPUs (AMD EPYC).", "r²SCAN+rVV10 single point with independent-particle optics (10 atoms, 81 k-points, 115 bands, k·p interpolation between the k-points): 40 s on 4 vCPUs (AMD EPYC).", "r²SCAN+rVV10 single point with independent-particle optics (10 atoms, 81 k-points, 1 k-point for the optics, 26 empty bands): 30 s on 4 vCPUs (AMD EPYC).", "Together these used 12 vCPU-minutes."]}}